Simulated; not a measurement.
{"formula": "La2TiPt3Si4", "space_group": "P-4m2", "property": "Bader charges", "method": {"name": "r²SCAN, with Bader's analysis of the density", "program": "our DFT code", "known_error": "In our tests on over 100 crystals, our DFT code's and VASP's mean charges of an element differed by 0.01 e in the median, and by about 0.3 e at most, in perchlorates, where our DFT code's match a calculation with all the electrons."}, "notes": ["Sites are numbered by element in the order of the structure's list, and are given only where an element's atoms differ by 0.05 e or more.", "A Bader charge is not an oxidation state: in a salt it's usually smaller, and in an alloy it also counts how the atoms share the space.", "Our own script averages the atoms' charges, and gives any maximum of the density on a bond between two like atoms of a non-metal or metalloid to those atoms.", "Electrons between the atoms, as in an electride, count as an atom's unless the density has a maximum there.", "The values leave out spin–orbit coupling."], "structure": {"cell": {"a": 4.241, "c": 10.357}, "sites": [["La", "2g", 0, 0.5, 0.2591], ["Ti", "1a", 0, 0, 0], ["Pt", "1b", 0.5, 0.5, 0], ["Pt", "2g", 0, 0.5, 0.6163], ["Si", "1c", 0.5, 0.5, 0.5], ["Si", "1d", 0, 0, 0.5], ["Si", "2g", 0, 0.5, 0.8603]], "relaxed_in": "r²SCAN", "starting_structure": "a calculated one from the Alexandria database"}, "values": {"mean_charges_e": {"La": 1.6, "Ti": 1.3, "Pt": -1.82, "Si": 0.24}, "charges_of_unlike_sites_e": {"Pt1": -1.55, "Pt2": -1.96, "Si1": 0.92, "Si2": 0.92, "Si3": -0.43}, "mean_basin_volumes_Å3": {"La": 20.4, "Ti": 11.5, "Pt": 24.6, "Si": 15.0}}, "ground_state": {"method": "r²SCAN", "program": "our DFT code", "energy_above_hull_meV_per_atom": 12, "magnetic_order": "none"}, "run_times": {"this_property": ["Our DFT code, r²SCAN single point with Bader charges (10 atoms, 486 k-points): 43 s on 4 vCPUs (AMD EPYC)."]}}